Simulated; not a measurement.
{"subject": "Diffusion of one Rh adatom on bare AlN(10-10)", "series": ["Adatoms on bare AlN(10-10), in which the adatom changes", "Rh adatoms on bare faces of compounds and semiconductors, in which the substrate changes"], "substrate": "The cell has Al₄₈N₄₈ and one adatom, in 10.56 × 9.95 Å at 118°, and is 24.4 Å high. The slab was cut from the bulk crystal, with 4 bilayers and a bare, relaxed back. The lowest 2 are held. Its lattice constants are r²SCAN+rVV10's. The clean slab was relaxed in each semilocal method, also from one random shake, which found nothing lower by over 0.02 eV.", "method": {"r²SCAN+rVV10": "Plane-wave PAW in the DFT code, with a cutoff of 510 eV (the middle of a smooth one), 2 × 2 k-points centred on Γ, Gaussian smearing of 0.01 eV extrapolated to zero, and a dipole correction. Spin is collinear, with a free moment. Each site and saddle is converged to 0.03 eV/Å on DFT's own forces, and each saddle's DFT curvature along its path is negative or nearly zero, unless a doubt says otherwise. Forces had an SCF tolerance of 1e-6 eV an atom, which is looser than the default. Each energy had the default, and the program's search for lower electronic states.", "rev-vdW-DF2": "Converged in the same way in the same cell, with a cutoff of 510 eV. Its points began at r²SCAN+rVV10's, and it had no search of its own for other sites or paths.", "PBEsol": "Converged in the same way in the same cell, with a cutoff of 510 eV. Its points began at r²SCAN+rVV10's, and it had no search of its own for other sites or paths.", "HSE06+D3(BJ)": "Single points on r²SCAN+rVV10's structures, at 510 eV, with the search for lower electronic states. D3 has its published weights, under which its coefficients can jump along a path, so the barriers are HSE06's without it. Only each route's highest saddle was repeated.", "search": "The learned potential PET-MAD-S v1.6.0 and then PET-OMat-S v1.0.0, corrected to this case's 38 r²SCAN+rVV10 points, proposed the structures. From 14 unlike places it found 3 sites and traced 6 paths between sites. Exchange with the surface's atoms isn't covered. Every energy here is DFT's, but which sites a saddle joins, and the stability of each point in other directions, rest on that corrected potential. Routes that stop at a minimum beneath the surface weren't sought.", "left_out": "The energies have no zero-point or thermal part, and no spin–orbit coupling. The cell is neutral, and the surface has no defects but those named."}, "known_errors": ["Against 87 measured barriers on flat faces, mostly of metals, r²SCAN+rVV10's median error is 26% (0.08 eV), more often too high than too low, which misses our mark of 20%. Between cases that share an adatom or a substrate and differ by over 0.1 eV, it has the right order in 169 of 186 pairs, with a mean error of 47% of the mean difference. The measurements have errors too, and those of different laboratories sometimes differ severalfold. Only 9 of them aren't on metals (Ge(001), Si(001), TiO2(110), graphene), and there the median error is 31% (0.09 eV), or 26% in PBEsol.", "Against 26 measured adsorption energies of metal atoms, nearly all on metals, r²SCAN+rVV10's median error is 26% (0.53 eV; always guessing the measured median gives 15%), and it binds too strongly in 21. That misses our mark of 10%.", "A harder search from other starts, begun on another potential, was made for 19 random cases of this sort (4 slower ones, on the less symmetric faces above all, had not ended, and may do worse). It changed 1 of 18 barriers by over 0.03 eV (+0.12 eV), and 3 more had a value in only one of the searches. Rearranged structures are only met by chance, and it met one over 0.1 eV below the usual search's lowest in 4 of those cases. In one its lowest site was 0.1 eV (3%) lower.", "Thicker or wider slabs of this sort weren't tried with an adatom."], "meanings": "An adsorption energy is from the clean slab and the free atom, and is negative where the atom binds. A barrier for hopping is the highest saddle on the lowest route that was found from the adatom's lowest site to a copy of it, less that site's energy. A structure counts as rearranged, and not as a site, if an atom of the slab has left its place, or if the adatom lies over 2 Å below where it would touch the slab from above (by covalent radii).", "energies_eV": {"barrier for hopping, in the easiest direction": {"r²SCAN+rVV10": 0.403, "rev-vdW-DF2": 0.464, "PBEsol": 0.637, "HSE06": 0.269}, "barrier for hopping, in any other direction": {"r²SCAN+rVV10": 1.128, "rev-vdW-DF2": 1.233, "PBEsol": 1.332, "HSE06": 1.067}, "adsorption energy": {"r²SCAN+rVV10": -3.366, "rev-vdW-DF2": -3.675, "PBEsol": -4.083, "HSE06+D3(BJ)": -3.187}}, "agreement_between_methods": ["The barrier for hopping spans 0.368 eV among these 4 methods, or 83% of their mean size.", "The adsorption energy spans 0.896 eV among these 4 methods, or 25% of their mean size.", "They agree on the sign of each energy that more than one of them gives."], "rates_per_second": {"about": "At 25, 100, 250 and 400 °C, for crossing one copy of that saddle from the site that its barrier counts from, by transition-state theory with no tunnelling or recrossing. Every method takes r²SCAN+rVV10's prefactors, which treat the adatom alone, on a held slab, as a quantum harmonic oscillator. The prefactors haven't been checked against measurements, and an error of 0.1 eV in a barrier changes a rate 49-fold at 25 °C and 5.6-fold at 400 °C.", "hopping, in the easiest direction": {"prefactor": "2.1e12, 2.1e12, 2.1e12, 2.1e12 (from vibrations of 2.5, 3.1 and 5.1 THz at the site, and 2.9 and 6.3 THz across the saddle)", "r²SCAN+rVV10": "3.3e5, 7.7e6, 2.8e8, 2.1e9", "rev-vdW-DF2": "3.0e4, 1.2e6, 7.2e7, 7.2e8", "PBEsol": "3.6e1, 5.3e3, 1.6e6, 3.6e7", "HSE06": "6.0e7, 5.0e8, 5.5e9, 2.1e10", "fastest_over_slowest": "1.7e6, 9.3e4, 3.5e3, 5.7e2"}, "hopping, in any other direction": {"prefactor": "2.4e12, 2.4e12, 2.4e12, 2.4e12 (from vibrations of 2.5, 3.1 and 5.1 THz at the site, and 3.5 and 4.5 THz across the saddle)", "r²SCAN+rVV10": "2.1e-7, 1.4e-3, 3.3e1, 8.7e3", "rev-vdW-DF2": "3.5e-9, 5.4e-5, 3.2e0, 1.4e3", "PBEsol": "7.5e-11, 2.5e-6, 3.6e-1, 2.6e2", "HSE06": "2.3e-6, 9.5e-3, 1.3e2, 2.5e4", "fastest_over_slowest": "3.0e4, 3.8e3, 3.6e2, 96"}}, "routes_in_r²SCAN+rVV10": {"barrier for hopping, in the easiest direction": "The route runs along [1-210]. On the corrected potential the route has 1 move, of 3.1 Å, and advances by (2.7, 1.5) Å.", "barrier for hopping, in any other direction": "The route runs across [1-210]. On the corrected potential the route has 2 moves, of 2.3 and 2.7 Å, and advances by (-2.3, 4.4) Å."}, "sites_and_saddles_in_r²SCAN+rVV10": {"lowest site": {"nearest_neighbours_A": "2 N at 2.22, 2 Al at 2.52, 1 Al at 2.67", "height_over_the_clean_slab's_outermost_atom_A": 1.53, "most_displaced_atom_of_the_slab": "Al, by 0.18 Å", "adatom's_Bader_charge_e": -0.31, "adatom's_Hirshfeld_moment_muB": 0.97, "cell's_moment_muB": 1.0, "highest_filled_and_lowest_empty_level_at_the_sampled_k_points_from_the_vacuum_eV": {"r²SCAN+rVV10": [-4.55, -3.13], "HSE06+D3(BJ)": [-5.0, -2.74]}, "atoms_around_the_adatom_A": "Rh 0.00 0.00 0.00; N 1.08 1.17 -1.54; N -1.58 -0.24 -1.54; Al 1.90 -0.46 -1.59; Al -0.67 -1.84 -1.59; Al -0.54 1.01 -2.41; N 0.94 -1.77 -2.48; N -1.42 2.66 -2.40; Al 2.22 2.43 -2.27; Al -3.25 -0.49 -2.27"}, "saddle of the hop in the easiest direction": {"energy_over_the_lowest_site_eV": 0.403, "nearest_neighbours_A": "1 N at 2.03, 1 Al at 2.36", "height_over_the_clean_slab's_outermost_atom_A": 1.9, "most_displaced_atom_of_the_slab": "Al, by 0.22 Å", "adatom's_Bader_charge_e": -0.26, "adatom's_Hirshfeld_moment_muB": 0.99, "cell's_moment_muB": 1.0, "highest_filled_and_lowest_empty_level_at_the_sampled_k_points_from_the_vacuum_eV": {"r²SCAN+rVV10": [-4.34, -3.27], "HSE06+D3(BJ)": [-4.99, -2.5]}, "adatom's_rough_share_of_the_motion_along_the_path": 0.98, "atoms_around_the_adatom_A": "Rh 0.00 0.00 0.00; N -0.25 0.43 -1.97; Al 0.64 -1.23 -1.91; Al 0.88 1.68 -2.70; Al -1.91 0.19 -2.70; N 2.49 1.87 -1.88; N -2.97 -1.05 -1.88; N 2.30 -1.06 -2.75; N -0.43 -2.51 -2.75; Al 3.31 0.31 -2.08; Al -2.13 -2.60 -2.08"}, "saddle of the hop in another direction": {"energy_over_the_lowest_site_eV": 1.128, "nearest_neighbours_A": "2 Al at 2.34", "height_over_the_clean_slab's_outermost_atom_A": 1.56, "most_displaced_atom_of_the_slab": "Al, by 0.10 Å", "adatom's_Bader_charge_e": -0.32, "adatom's_Hirshfeld_moment_muB": 1.01, "cell's_moment_muB": 1.0, "highest_filled_and_lowest_empty_level_at_the_sampled_k_points_from_the_vacuum_eV": {"r²SCAN+rVV10": [-4.56, -3.36], "HSE06+D3(BJ)": [-5.18, -2.89]}, "adatom's_rough_share_of_the_motion_along_the_path": 0.96, "atoms_around_the_adatom_A": "Rh 0.00 0.00 0.00; Al -1.40 -0.80 -1.69; Al 1.44 0.72 -1.69; N 0.35 -0.65 -2.38; N -2.19 0.81 -1.57; N 0.54 2.27 -1.57; Al -1.09 2.05 -2.34; Al 1.24 -2.33 -2.30; N 0.15 -3.58 -1.55; N 2.90 -2.12 -1.55; N -2.41 -2.14 -2.41; N 3.12 0.81 -2.41"}}, "clean_surface": {"band_edges_on_a_Γ_centred_2x2_mesh_from_the_vacuum_eV": {"r²SCAN+rVV10": [-5.83, -2.68], "HSE06+D3(BJ)": [-6.3, -2.43]}, "the_same_at_the_k_points_of_the_adatom's_runs,_which_can_miss_the_edges": {"r²SCAN+rVV10": [-5.83, -2.68], "HSE06+D3(BJ)": [-6.3, -2.43]}}, "free_atom": {"moment_muB": {"r²SCAN+rVV10": 3.0, "rev-vdW-DF2": 3.0, "PBEsol": 3.0, "HSE06+D3(BJ)": 3.0}}, "run_times": ["r²SCAN+rVV10 relaxation of a clean slab (96 atoms): 56 s on 16 vCPUs (AMD EPYC).", "search for sites and paths on the learned potential PET-MAD-S v1.6.0 (97 atoms): 289 s on 8 vCPUs (AMD EPYC).", "r²SCAN+rVV10 single points that steer the search in the DFT code, 9 runs (97 atoms): 123 to 321 s each on 16 vCPUs (AMD EPYC, Intel Xeon, Intel Xeon 6975P-C).", "search for sites and paths on the learned potential PET-OMat-S v1.0.0, corrected to the DFT points so far, 3 runs (97 atoms): 197 to 388 s each on 8 vCPUs (AMD EPYC, Intel Xeon).", "r²SCAN+rVV10 points that settle a minimum, and its search for lower states, in the DFT code (97 atoms): 603 s on 16 vCPUs (AMD EPYC 9755).", "r²SCAN+rVV10 points that settle a saddle, and its search for lower states, in the DFT code, 2 runs (97 atoms): 272 to 1,370 s each on 16 vCPUs (AMD EPYC, Intel Xeon 6975P-C).", "r²SCAN+rVV10 single point of a clean slab, with the search for lower states, in the DFT code (96 atoms): 42 s on 16 vCPUs (AMD EPYC).", "r²SCAN+rVV10 states of a free atom in the DFT code (1 atoms): 51 s on 8 vCPUs (AMD EPYC).", "r²SCAN+rVV10 single point of a clean slab, for its band edges, in the DFT code (96 atoms): 10 s on one H200.", "r²SCAN+rVV10 single points for the adatom's vibrations in the DFT code, 3 runs (97 atoms): 175 to 500 s each on 16 vCPUs (AMD EPYC, Intel Xeon).", "rev-vdW-DF2 relaxation of a clean slab, 2 runs (96 atoms): 24 to 69 s each on 16 vCPUs (AMD EPYC).", "rev-vdW-DF2 single point of a clean slab, with the search for lower states, in the DFT code (96 atoms): 47 s on 16 vCPUs (AMD EPYC).", "rev-vdW-DF2 states of a free atom in the DFT code (1 atoms): 38 s on 8 vCPUs (AMD EPYC).", "rev-vdW-DF2 points that settle a minimum, and its search for lower states, in the DFT code (97 atoms): 170 s on 16 vCPUs (Intel Xeon 6975P-C).", "rev-vdW-DF2 points that settle a saddle, and its search for lower states, in the DFT code, 2 runs (97 atoms): 124 to 280 s each on 16 vCPUs (AMD EPYC, Intel Xeon Platinum 8488C).", "PBEsol relaxation of a clean slab, 2 runs (96 atoms): 17 to 50 s each on 16 vCPUs (AMD EPYC).", "PBEsol single point of a clean slab, with the search for lower states, in the DFT code (96 atoms): 44 s on 16 vCPUs (AMD EPYC).", "PBEsol states of a free atom in the DFT code (1 atoms): 18 s on 8 vCPUs (AMD EPYC).", "PBEsol points that settle a minimum, and its search for lower states, in the DFT code (97 atoms): 94 s on 16 vCPUs (AMD EPYC).", "PBEsol points that settle a saddle, and its search for lower states, in the DFT code, 2 runs (97 atoms): 192 to 282 s each on 16 vCPUs (Intel Xeon, Intel Xeon 6975P-C).", "HSE06+D3(BJ) single point of a clean slab, with the search for lower states, in the DFT code (96 atoms): 28 s on one H100.", "HSE06+D3(BJ) states of a free atom in the DFT code (1 atoms): 57 s on 8 vCPUs (AMD EPYC).", "HSE06+D3(BJ) single point of a clean slab, for its band edges, in the DFT code (96 atoms): 8 s on one H100.", "HSE06+D3(BJ) single points, with the search for lower states, in the DFT code (97 atoms): 2,192 s on 32 vCPUs (AMD EPYC)."]}